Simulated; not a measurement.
{"material": "amorphous Al₇₂Hf₁₂Zr₉Y₇ oxide", "family": "amorphous high-κ oxides", "design": {"base": "Al", "second": "Hf", "second_percent": 12, "third": "Y", "third_percent": 7, "fourth": "Zr", "fourth_percent": 9, "nitrogen": 0}, "nominal_atomic_percent": {"Al": 27.64, "Hf": 4.61, "O": 61.61, "Y": 2.69, "Zr": 3.45}, "method": "One cell of this glass, which learned potentials quenched from the melt and DFT then relaxed. One cell's values scatter about the glass's. Springs kept the hot anions from pairing. So fast a quench leaves more disorder than a real glass has, and the composition may really crystallise or unmix. VASP then calculated the cells in r²SCAN+rVV10 at one k-point, without spin. A learned potential proposes how the ions follow a strain or a field, and directions in which it slides are pinned. That can leave one cell's modulus a fifth too high. The moduli are Voigt's averages, an upper bound. Neighbours are counted within 1.32 times the cation's usual distance to its three nearest anions, and their means are over the cations. The mean bond length averages each kind of bond's median. The formation energy is from the elements' crystals and molecules, with no correction. The electrons' responses are plain r²SCAN's. The spectrum is of independent electrons on a finer mesh, with the empty bands raised by HSE06's shift. Tauc's line is fitted where α is 30,000 to 200,000 per cm, and no gap is given where it ends well below the cells' lowest transitions. The index is at 633 nm, from ε∞ in a finite field, with that spectrum's dispersion.", "check_against_measurements": {"summary": "Against measurements on dense films and bulk glasses of oxides and oxynitrides, this method's mean error, and its root-mean-square error in a change, were: density 1% low and 5% (45 cases); Young's modulus 18% low and 21% (29 cases); index 1% high and 3% (34 cases); dielectric constant κ 3% low and 37% (76 cases); Tauc gap 13% low and 23% (31 cases, and 1 with no value). Over amorphous materials of all sorts, they were 1% high and 2% for 50 bond lengths, and 1% high and 13% for 53 coordination numbers. No formation energy or thermal conductivity was compared.", "properties": {"density": {"bar": "met", "least_change_taken_as_resolved": "12%"}, "Young's modulus": {"bar": "missed, with an error in a change of 21% (23% among films), against a bar of 11% and 64% for predicting no change", "least_change_taken_as_resolved": "26%"}, "refractive index": {"bar": "missed, with an error in a change of 4.1% among films, against a bar of 3.5% and 19% for predicting no change", "least_change_taken_as_resolved": "7%"}, "dielectric constant κ": {"bar": "missed, with an error in a change of 37% (45% among films), against a bar of 15% and 90% for predicting no change", "least_change_taken_as_resolved": "57%"}, "Tauc gap": {"bar": "missed, with an error in a change of 23%, against a bar of 9% and 39% for predicting no change", "least_change_taken_as_resolved": "26%"}, "mean bond length": {"bar": "missed, with an error in a change of 2.7% among films, against a bar of 2% and 22% for predicting no change", "least_change_taken_as_resolved": "4%"}, "mean coordination number": {"bar": "missed, with an error in a change of 13% (15% among films), against a bar of 10% and 69% for predicting no change", "least_change_taken_as_resolved": "17%"}}}, "atoms_in_the_cell": {"Al": 27, "Hf": 4, "O": 61, "Y": 3, "Zr": 4}, "density_g_per_cm3": 4.552, "youngs_modulus_gpa": 167.281, "mean_coordination": 5.079, "mean_bond_length_angstrom": 1.939, "formation_energy_ev_per_atom": -3.399, "bulk_modulus_gpa": 129.261, "shear_modulus_gpa": 65.125, "failures": [], "structure_from_the_learned_potential": {"cubic_cell_side_angstrom": 10.36, "positions_angstrom": {"Al": [[2.798, 5.432, 5.315], [9.735, 8.305, 2.623], [5.098, 6.633, 7.118], [0.458, 3.574, 9.972], [9.579, 9.671, 5.59], [6.211, 5.62, 1.098], [5.491, 9.052, 0.37], [10.167, 8.487, 7.847], [2.802, 2.346, 0.498], [7.319, 4.62, 6.428], [3.79, 6.921, 0.244], [0.534, 7.424, 10.318], [8.012, 6.358, 8.646], [0.002, 4.527, 7.105], [10.064, 2.552, 2.975], [1.999, 6.092, 8.291], [8.936, 2.585, 5.648], [1.461, 0.477, 2.616], [9.235, 5.371, 1.541], [2.086, 7.757, 3.287], [3.318, 1.606, 7.717], [7.766, 6.503, 3.836], [0.066, 5.37, 4.166], [5.767, 1.62, 6.175], [2.445, 9.794, 10.038], [7.585, 3.479, 10.344], [6.383, 1.061, 9.542]], "Hf": [[2.922, 2.031, 4.892], [9.432, 0.247, 0.227], [4.639, 0.908, 2.293], [4.755, 4.085, 8.71]], "O": [[3.785, 5.986, 8.201], [9.329, 0.942, 6.051], [4.399, 5.131, 0.278], [1.676, 3.632, 0.877], [4.486, 2.784, 7.015], [5.95, 0.809, 7.825], [10.243, 6.86, 1.477], [1.507, 7.79, 7.823], [9.996, 4.177, 5.361], [0.864, 9.136, 0.079], [2.053, 6.554, 10.09], [8.682, 9.244, 1.51], [9.549, 7.266, 9.093], [1.049, 9.029, 2.77], [8.687, 5.328, 7.348], [3.683, 0.502, 6.227], [5.103, 0.539, 0.322], [3.335, 2.622, 9.226], [1.595, 5.453, 6.573], [4.336, 6.293, 5.45], [7.186, 2.876, 6.055], [9.633, 2.917, 7.399], [3.23, 7.117, 2.099], [6.781, 9.525, 9.484], [4.732, 8.436, 7.039], [10.293, 1.195, 1.82], [7.995, 1.612, 10.264], [0.81, 9.628, 6.347], [9.492, 6.856, 3.947], [5.88, 5.0, 7.281], [0.825, 4.727, 8.707], [7.76, 6.168, 2.097], [1.894, 2.194, 6.71], [4.968, 2.039, 4.492], [5.302, 9.244, 2.378], [6.825, 3.91, 1.496], [5.232, 5.57, 2.847], [2.492, 0.664, 1.008], [0.436, 1.851, 9.603], [7.348, 5.132, 4.768], [3.78, 8.67, 10.134], [6.61, 0.037, 5.568], [5.587, 7.28, 0.669], [8.599, 2.389, 3.887], [3.127, 8.349, 4.573], [6.512, 1.362, 2.538], [7.215, 5.348, 9.855], [2.448, 0.153, 8.415], [6.713, 7.251, 7.829], [9.287, 4.108, 0.282], [3.005, 3.981, 4.373], [8.741, 8.6, 6.719], [1.121, 1.91, 3.817], [3.04, 0.485, 3.506], [9.705, 10.037, 8.625], [10.11, 4.363, 2.738], [3.948, 2.751, 1.805], [6.188, 2.918, 9.368], [9.245, 9.396, 3.969], [1.689, 6.126, 3.962], [6.717, 7.836, 4.194]], "Y": [[7.264, 9.993, 3.471], [6.532, 3.356, 3.532], [3.111, 4.737, 2.22]], "Zr": [[4.873, 7.422, 3.572], [0.342, 1.212, 7.641], [2.863, 9.081, 6.54], [6.708, 9.268, 7.341]]}}, "structure_relaxed_by_dft": {"cubic_cell_side_angstrom": 10.362, "positions_angstrom": {"Al": [[2.801, 5.434, 5.318], [9.736, 8.308, 2.616], [5.1, 6.636, 7.128], [0.448, 3.565, 9.974], [9.588, 9.67, 5.582], [6.211, 5.625, 1.103], [5.492, 9.056, 0.373], [10.167, 8.483, 7.846], [2.804, 2.342, 0.497], [7.315, 4.624, 6.435], [3.785, 6.927, 0.256], [0.53, 7.426, 10.32], [8.016, 6.359, 8.656], [10.359, 4.531, 7.107], [10.073, 2.555, 2.966], [1.994, 6.089, 8.299], [8.948, 2.588, 5.643], [1.46, 0.477, 2.624], [9.224, 5.372, 1.54], [2.088, 7.76, 3.29], [3.322, 1.605, 7.716], [7.769, 6.509, 3.848], [0.069, 5.375, 4.164], [5.78, 1.624, 6.18], [2.438, 9.8, 10.039], [7.582, 3.478, 10.348], [6.388, 1.064, 9.543]], "Hf": [[2.935, 2.034, 4.897], [9.436, 0.241, 0.215], [4.635, 0.902, 2.29], [4.749, 4.086, 8.718]], "O": [[3.781, 5.984, 8.207], [9.345, 0.943, 6.039], [4.401, 5.135, 0.283], [1.671, 3.625, 0.872], [4.49, 2.783, 7.016], [5.974, 0.815, 7.824], [10.237, 6.861, 1.473], [1.498, 7.784, 7.827], [9.998, 4.184, 5.36], [0.852, 9.144, 0.06], [2.052, 6.558, 10.096], [8.683, 9.241, 1.495], [9.546, 7.272, 9.1], [1.052, 9.03, 2.758], [8.684, 5.326, 7.358], [3.695, 0.501, 6.232], [5.098, 0.546, 0.316], [3.336, 2.617, 9.226], [1.6, 5.443, 6.582], [4.335, 6.299, 5.461], [7.196, 2.88, 6.055], [9.642, 2.912, 7.398], [3.229, 7.122, 2.098], [6.785, 9.532, 9.494], [4.738, 8.44, 7.045], [10.295, 1.188, 1.821], [7.996, 1.614, 10.262], [0.819, 9.634, 6.34], [9.498, 6.86, 3.94], [5.877, 4.998, 7.29], [0.814, 4.73, 8.715], [7.754, 6.173, 2.11], [1.898, 2.191, 6.708], [4.974, 2.034, 4.5], [5.295, 9.246, 2.37], [6.825, 3.913, 1.499], [5.229, 5.573, 2.851], [2.488, 0.662, 1.011], [0.436, 1.839, 9.604], [7.343, 5.143, 4.779], [3.774, 8.677, 10.144], [6.615, 0.038, 5.572], [5.581, 7.284, 0.673], [8.608, 2.392, 3.882], [3.122, 8.348, 4.581], [6.51, 1.366, 2.538], [7.218, 5.352, 9.866], [2.451, 0.15, 8.414], [6.72, 7.251, 7.829], [9.283, 4.101, 0.287], [3.012, 3.985, 4.376], [8.756, 8.591, 6.707], [1.133, 1.924, 3.808], [3.041, 0.48, 3.513], [9.684, 10.038, 8.608], [10.113, 4.37, 2.736], [3.945, 2.748, 1.806], [6.184, 2.921, 9.374], [9.253, 9.4, 3.961], [1.693, 6.128, 3.967], [6.718, 7.845, 4.188]], "Y": [[7.268, 10.001, 3.469], [6.532, 3.358, 3.535], [3.105, 4.734, 2.216]], "Zr": [[4.873, 7.423, 3.574], [0.345, 1.207, 7.633], [2.867, 9.081, 6.544], [6.724, 9.271, 7.347]]}}, "run_times": ["melt and quench on the learned potential PET-MAD-S 1.6 (with VASP's single points, to correct its pressure), 6 runs (99 atoms): 2,781 to 7,304 s each on 4 vCPUs (AMD EPYC, Intel Xeon).", "r²SCAN+rVV10 relaxation in VASP, 6 runs (99 atoms): 201 to 516 s each on 16 vCPUs (AMD EPYC, Intel Xeon).", "r²SCAN response to a field in VASP, 4 runs (99 atoms): 895 to 1,602 s each on 16 vCPUs (AMD EPYC).", "r²SCAN+rVV10 force constants in VASP, 4 runs (99 atoms): 398 to 537 s each on 16 vCPUs (AMD EPYC, Intel Xeon).", "r²SCAN+rVV10 elastic constants in VASP, 5 runs (99 atoms): 406 to 761 s each on 16 vCPUs (AMD EPYC).", "HSE06 levels in VASP, 4 runs (99 atoms): 118 to 314 s each on 16 vCPUs (AMD EPYC, Intel Xeon).", "r²SCAN optical spectrum in VASP, 4 runs (99 atoms): 436 to 976 s each on 16 vCPUs (AMD EPYC, Intel Xeon).", "r²SCAN+rVV10 elastic constants in VASP, with no result: 739 s on 16 vCPUs (Intel Xeon)."]}